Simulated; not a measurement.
{"formula": "BiSc5Se4", "space_group": "Immm", "property": "orbital make-up of the electronic states", "method": {"name": "r²SCAN, with Löwdin's projections of the states", "program": "our DFT code", "known_error": "In our tests on 61 crystals, our DFT code and VASP agreed within 0.05 eV on a centre and 1 point on a share nine times in ten, but another choice of orbitals often changes a share by 10 to 60% of itself, and typically moves a centre by 0.1 eV, or by 0.3 for an early metal's d and 0.7 for a metal's p."}, "notes": ["Our DFT code projects the states on free atoms' orbitals, made orthogonal by Löwdin's method, and our own script averages over energy, so counts and shares are approximate.", "A shell's centre is the mean energy of the middle 80% of its filled states, over all its element's atoms, and its marks are the means around their 10% and 90% points. Its count includes its share of the bonds, so a formally empty shell has one too.", "Energies are from the Fermi level, and states are counted down to −17 eV. A shell may have gaps between its marks, so its centre is a mean and needn't be a level. Weight in a distant band can pull a mark far out, and the centre too.", "Densities of states are of both spins, and are converged to about 5%, except beside narrow peaks and in dips. Those at the Fermi level are averaged over about 0.1 eV, so beside a steep edge they take in its tail.", "The rest of the states lies in shells that aren't named, such as most elements' outer s, or in no orbital, as between the atoms. Most metals' empty p shells aren't projected on, so their neighbours' counts and shares take in part of that weight.", "The d shell of Sc is wide enough to take in part of the neighbours' states, so its weight in the filled states and at the Fermi level can be too high.", "These states are calculated without spin–orbit coupling, which would split Bi 6p and Se 4p."], "values": {"filled_shells": {"Bi 6s": {"electrons_per_atom": 1.6, "centre_eV": -11.87, "lower_mark_eV": -12.2, "upper_mark_eV": -10.6}, "Bi 6p": {"electrons_per_atom": 4.0, "centre_eV": -3.14, "lower_mark_eV": -5.6, "upper_mark_eV": -1.9}, "Sc 3d": {"electrons_per_atom": 1.9, "centre_eV": -3.09, "lower_mark_eV": null, "upper_mark_eV": -0.2}, "Se 4p": {"electrons_per_atom": 4.8, "centre_eV": -5.23, "lower_mark_eV": -6.5, "upper_mark_eV": -4.0}}, "states_at_the_fermi_level_per_eV_per_atom": 0.58, "mean_states_per_eV_per_atom_in_ranges_from_the_fermi_level": {"−1.5 to 0 eV": 0.27, "−0.3 to 0 eV": 0.49, "0 to 0.3 eV": 0.69, "0 to 1.5 eV": 1.42}, "shares_at_the_fermi_level_percent": {"Sc 3d": 87, "Se 4p": 4, "Bi 6p": 2, "the rest": 6}, "states_at_the_fermi_level_per_eV_per_atom_of_its_element": {"Bi 6s": 0.007, "Bi 6p": 0.11, "Sc 3d": 1.01, "Se 4p": 0.064}}, "structure": {"cell": {"a": 3.942, "b": 5.602, "c": 19.67}, "sites": [["Bi", "2a", 0, 0, 0], ["Sc", "2d", 0.5, 0, 0.5], ["Sc", "4j", 0.5, 0, 0.1108], ["Sc", "4j", 0.5, 0, 0.301], ["Se", "4i", 0, 0, 0.2047], ["Se", "4i", 0, 0, 0.3991]], "relaxed_in": "r²SCAN", "starting_structure": "a calculated one from the Alexandria database"}, "ground_state": {"method": "r²SCAN", "program": "our DFT code", "energy_above_hull_meV_per_atom": 63, "magnetic_order": "none"}, "notes_on_the_results": {"notes": ["Part of Sc 3d lies far down, among the s bands, which pull its lower mark down to −8.5 eV, so that isn't given as a value.", "Within 1.5 eV of the Fermi level the density of states, per eV and atom and averaged over about 0.1 eV, is highest (2.78) at the upper end of that range. Within 1.5 eV of the Fermi level it is lowest (0.097) at −1.40 eV."]}, "run_times": {"this_property": ["Our DFT code, r²SCAN single point with density of states (10 atoms, 9×9×9 k-mesh, 17×17×17 k-mesh for the density of states): 59 s on 16 vCPUs (AMD EPYC)."]}}